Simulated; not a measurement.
{"molecule": "TaCl2", "what": "How tantalum dichloride ionises, takes up an electron and breaks into ions, in the gas", "formula": "Cl2Ta", "about": "Each species is calculated as one molecule in vacuum, in its lowest form found. Molecules are chosen to fill series, and some have never been made.", "series": ["The ions of MCl2, in the gas", "The ions of TaClX, in the gas", "The ions of TaX2, in the gas", "The ions of TaHₙCl2, in the gas", "The ions of TaH₂₋ₙClₙ, in the gas", "The ions of TaMe₂₋ₙClₙ, in the gas", "The ions of TaFₙCl2, in the gas", "The ions of TaF₂₋ₙClₙ, in the gas", "The ions of TaClₙ, in the gas", "The ions of TaCl2Brₙ, in the gas", "The ions of TaCl₂₋ₙBrₙ, in the gas", "The ions of TaCl₂₋ₙIₙ, in the gas", "The ions of TaCl₂₋ₙ(NH2)ₙ, in the gas", "The ions of TaCl₂₋ₙ(NMe2)ₙ, in the gas", "The ions of TaCl₂₋ₙ(OH)ₙ, in the gas", "The ions of TaCl₂₋ₙ(OMe)ₙ, in the gas", "The ions of TaCl₂₋ₙ(OEt)ₙ, in the gas", "Ions by the loss of Cl from MCl2, in the gas", "Ions by the loss of Cl from TaClX, in the gas", "Ions by the loss of X from TaClX, in the gas", "Ions by the loss of X from TaX2, in the gas", "Ions by the loss of Cl from TaHₙCl2, in the gas", "Ions by the loss of Cl from TaFₙCl2, in the gas", "Ions by the loss of Cl from TaClₙ, in the gas", "Ions by the loss of Cl from TaCl2Brₙ, in the gas"], "method": {"program": "PySCF 2.15.1, with density fitting. Our own code converges most of its orbitals, by direct minimisation, moves the atoms, and does some of its sums in a faster order.", "structures": "Relaxed in ωB97X-D3(BJ) and def2-TZVP (def2-SVP on C and H past 12 atoms), with core potentials beyond Kr, and with diffuse s and p functions for an anion. Differences of its forces gave the harmonic vibrations. Hirshfeld's charges and spins rest on spherical, spin-restricted Hartree–Fock atoms in their ground configurations, with fractional fillings.", "search": "A neutral's shapes, conformers and spins were searched with the learned potential OrbMol-v2, and then with DFT. Each ion was relaxed in its likely spins, first in def2-SVP, from the neutral's structure, from forms that the potential proposed and, with up to 8 atoms, from stretched and bent ones. It's the lowest form that any start reached, even if its bonds changed. Other isomers weren't searched for, and may lie lower.", "energies": "Differences of single points on those structures, with all electrons and scalar relativity (X2C), in x2c-TZVPPall with diffuse s, p and d functions (on H, x2c-TZVPall with a diffuse s). Each electronic state is the lowest found in ωB97X-D3(BJ), and the other methods start from it. Open shells are unrestricted, and so is a singlet where that was found to lower it. The main method is ωB97M-V, whose VV10 term is added after convergence, and B2GP-PLYP is a double hybrid. Each species has the spin that is lowest in ωB97M-V, unless all three other functionals put another lower. PBE0, and r²SCAN more so, tend to spread a hole or an extra electron too widely, which makes such ions too stable. An anion counts only if it holds its electron, in ωB97M-V and at its own structure, since the energy of one that doesn't depends on the basis.", "CCSD(T)": "On BHandHLYP's determinant of the same state, in x2c-QZVPPall with diffuse s to f functions (on H, x2c-TZVPPall with diffuse s and p). The empty orbitals are cut to the natural ones with fillings over about 10⁻⁴, and MP2 adds the rest. The valence is correlated, with the outer core of groups 1 to 12 and the filled d shell of groups 13 and 14. It isn't extrapolated to a complete basis.", "shared_terms": "Every method's value includes the same spin–orbit shift, from two-component X2C with Boettger's screening, in a split-valence basis, with 30% exact and 70% non-collinear Slater exchange, whose spin part is scaled where a transition metal's spin would otherwise change. In tests that scaling itself lowered a state by up to 0.14 eV (2% of an ionisation energy), and which states had it isn't recorded. The shift can also miss much of a degenerate level's lowering, which matters most in small radicals of heavy metals. Adiabatic values and thresholds are for 0 K, with the same unscaled zero-point energies. Vertical ones have none. An affinity is positive where the anion lies below the neutral.", "neutrals_whose_search_was_refined_in_PBE0-D3(BJ)_in_dft": ["TaCl2", "TaCl"]}, "checks_against_measurements": ["On 24 measured vertical ionisation energies of transition metals' compounds (d⁰ and d¹⁰ halides and oxides, metallocenes and two carbonyls), ωB97M-V is off by a mean of 0.22 eV (2.3%), which passes the limit of 5% that was set beforehand, as do its trends. It had no case like this one, so this counts as unchecked.", "On 23 measured adiabatic ionisation energies of transition metals' compounds (small oxides, carbonyls, Cp compounds and three monofluorides), ωB97M-V is off by a mean of 0.22 eV (2.9%), which passes the limit of 5% that was set beforehand, as do its trends. It had no case like this one, so this counts as unchecked.", "On 36 measured adiabatic electron affinities of transition metals' compounds (mostly oxides and carbonyls, with only two halides), ωB97M-V is off by a mean of 0.20 eV (9.8%), which passes the limit of 12% that was set beforehand, as do its trends. It had no case like this one, so this counts as unchecked.", "On 14 measured vertical detachment energies (two thirds of them of metal halides' closed-shell anions), ωB97M-V is off by a mean of 0.13 eV (2.7%), but that is too few to judge. It gave no value for 1 more. Its mean signed error is -2.0%, and its largest is 0.22 eV. Its differences between related molecules are 17% off, and 5 of the 5 that are clearly not zero have the right sign. The other methods' mean errors are PBE0-D3(BJ) 11.1% on 14, r²SCAN-D4 15.0% on 14, B2GP-PLYP-D3(BJ) 5.4% on 14, CCSD(T) 1.2% on 14.", "On 16 measured thresholds of dissociative ionisation (of halomethanes, three hydrides and three carbonyls), ωB97M-V is off by a mean of 0.25 eV (2.1%), which passes the limit of 3% that was set beforehand, as do its trends. It had no case like this one, so this counts as unchecked.", "Vertical affinities and the other thresholds have no check of their own."], "check_of_the_search": "120 of these molecules, of up to 25 atoms, were drawn at random and calculated again from other starts, with twice the search. Of 63 main-group ones, 59 kept their ionisation energies and adiabatic affinity within 0.05 eV (about 0.5% of an ionisation energy), and in 1 a value changed by over 0.2 eV or only one search found the ion. Of 57 with a transition metal, 54 kept their ionisation energies and adiabatic affinity within 0.05 eV (about 0.5% of an ionisation energy), and in none a value changed by over 0.2 eV or only one search found the ion.", "check_in_a_second_code": "Psi4 1.11 repeated ωB97M-V's single points for 56 small molecules drawn at random, from its own first guess and with no search for the electronic state. Of 99 adiabatic ionisation energies and affinities, 88 agree within 0.02 eV (about 0.2% of an ionisation energy, or 1% of an affinity), and 9 differ by over 0.1 eV. In 8 of those Psi4's total energies are the higher, as they would be if it stopped in a higher state. The median difference is 0.3 meV. ", "doubts": ["Some of these results are doubtful; see the notes after them."], "ionisation": {"vertical_ionisation_energy": {"eV": {"ωB97M-V": 8.09, "PBE0-D3(BJ)": 8.14, "r²SCAN-D4": 8.08, "B2GP-PLYP-D3(BJ)": 8.01, "CCSD(T)": 8.09}, "agreement": "They agree on its sign, and span 0.13 eV (2% of ωB97M-V's).", "of_which_eV": {"spin–orbit": -0.18}}, "adiabatic_ionisation_energy": {"eV": {"ωB97M-V": 7.72, "PBE0-D3(BJ)": 7.76, "r²SCAN-D4": 7.7, "B2GP-PLYP-D3(BJ)": 7.7, "CCSD(T)": 7.82}, "agreement": "They agree on its sign, and span 0.12 eV (2% of ωB97M-V's).", "of_which_eV": {"zero-point": 0.01, "spin–orbit": -0.11}}, "the_ion's_relaxation_from_the_neutral's_structure_in_ωB97M-V_eV": -0.45, "the_orbital_that_is_emptied_in_ωB97M-V": {"percent_on": {"Ta 5d": 97}, "rms_radius_Å": 1.3, "without_that_electron_it_is_a": "triplet"}}, "attachment": {"vertical_electron_affinity": {"eV": {"ωB97M-V": 1.68, "PBE0-D3(BJ)": 1.34, "r²SCAN-D4": 1.18, "B2GP-PLYP-D3(BJ)": 1.55, "CCSD(T)": 1.59}, "agreement": "They agree on its sign, and span 0.50 eV (30% of ωB97M-V's).", "of_which_eV": {"spin–orbit": 0.06}}, "adiabatic_electron_affinity": {"eV": {"ωB97M-V": 1.7, "PBE0-D3(BJ)": 1.34, "r²SCAN-D4": 1.2, "B2GP-PLYP-D3(BJ)": 1.56, "CCSD(T)": 1.62}, "agreement": "They agree on its sign, and span 0.50 eV (29% of ωB97M-V's).", "of_which_eV": {"zero-point": 0.0, "spin–orbit": 0.06}}, "anion's_vertical_detachment_energy": {"eV": {"ωB97M-V": 1.74, "PBE0-D3(BJ)": 1.4, "r²SCAN-D4": 1.25, "B2GP-PLYP-D3(BJ)": 1.61, "CCSD(T)": 1.66}, "agreement": "They agree on its sign, and span 0.49 eV (28% of ωB97M-V's).", "of_which_eV": {"spin–orbit": 0.06}}, "the_ion's_relaxation_from_the_neutral's_structure_in_ωB97M-V_eV": -0.02, "the_extra_electron's_orbital_in_the_relaxed_anion_in_ωB97M-V": {"percent_on": {"Ta 6s": 63, "Ta 5d": 34}, "rms_radius_Å": 2.1, "without_that_electron_it_is_a": "quartet"}}, "breaking": {"a_threshold_is": "The least energy that an electron has to bring, for two parts at rest in their lowest forms. An ion can appear later than that, since no barrier or rate of breaking is calculated, and attachment happens only at the molecule's resonances, which aren't calculated either. A negative threshold means that the step gives out energy. To break a bond into neutrals or an ion pair, an electron usually has to excite the molecule first, which can take several eV more than the energy given. Only the breaks that are listed were calculated, and another, such as one within a ligand or the loss of H2 or HX, may need less.", "breaks": [{"parts": [{"species": "TaCl", "name": "tantalum monochloride", "spins": {"TaCl": "triplet", "TaCl⁺": "quartet", "TaCl⁻": "quartet"}, "in_ωB97M-V_eV": {"adiabatic ionisation energy": 7.61, "adiabatic electron affinity": 1.12}}, {"species": "Cl", "name": "chlorine atom", "spins": {"Cl": "doublet", "Cl⁺": "triplet", "Cl⁻": "singlet"}, "in_ωB97M-V_eV": {"adiabatic ionisation energy": 12.99, "adiabatic electron affinity": 3.59}}], "thresholds": [{"bond dissociation energy at 0 K": "TaCl2 → TaCl + Cl", "eV": {"ωB97M-V": 4.92, "PBE0-D3(BJ)": 5.28, "r²SCAN-D4": 5.45, "B2GP-PLYP-D3(BJ)": 5.15, "CCSD(T)": 5.01}, "agreement": "They agree on its sign, and span 0.53 eV (11% of ωB97M-V's).", "of_which_eV": {"zero-point": -0.03, "spin–orbit": -0.44}}, {"dissociative ionisation": "e⁻ + TaCl2 → TaCl⁺ + Cl + 2 e⁻", "eV": {"ωB97M-V": 12.53, "PBE0-D3(BJ)": 12.54, "r²SCAN-D4": 12.61, "B2GP-PLYP-D3(BJ)": 12.57, "CCSD(T)": 12.56}, "agreement": "They agree on its sign, and span 0.08 eV (1% of ωB97M-V's).", "of_which_eV": {"zero-point": -0.02, "spin–orbit": -0.09}, "dissociation_energy_of_TaCl2⁺_into_these_in_ωB97M-V_eV": 4.81}, {"dissociative ionisation": "e⁻ + TaCl2 → TaCl + Cl⁺ + 2 e⁻", "eV": {"ωB97M-V": 17.9, "PBE0-D3(BJ)": 18.25, "r²SCAN-D4": 18.48, "B2GP-PLYP-D3(BJ)": 18.04, "CCSD(T)": 17.91}, "agreement": "They agree on its sign, and span 0.58 eV (3% of ωB97M-V's).", "of_which_eV": {"zero-point": -0.03, "spin–orbit": -0.41}, "dissociation_energy_of_TaCl2⁺_into_these_in_ωB97M-V_eV": 10.18}, {"dissociative attachment": "e⁻ + TaCl2 → TaCl⁻ + Cl", "eV": {"ωB97M-V": 3.79, "PBE0-D3(BJ)": 4.05, "r²SCAN-D4": 4.19, "B2GP-PLYP-D3(BJ)": 3.99, "CCSD(T)": 3.86}, "agreement": "They agree on its sign, and span 0.40 eV (11% of ωB97M-V's).", "of_which_eV": {"zero-point": -0.03, "spin–orbit": -0.4}, "dissociation_energy_of_TaCl2⁻_into_these_in_ωB97M-V_eV": 5.49}, {"dissociative attachment": "e⁻ + TaCl2 → TaCl + Cl⁻", "eV": {"ωB97M-V": 1.33, "PBE0-D3(BJ)": 1.76, "r²SCAN-D4": 1.88, "B2GP-PLYP-D3(BJ)": 1.64, "CCSD(T)": 1.48}, "agreement": "They agree on its sign, and span 0.55 eV (41% of ωB97M-V's).", "of_which_eV": {"zero-point": -0.03, "spin–orbit": -0.4}, "dissociation_energy_of_TaCl2⁻_into_these_in_ωB97M-V_eV": 3.03}, {"ion pair": "e⁻ + TaCl2 → TaCl⁺ + Cl⁻ + e⁻", "eV": {"ωB97M-V": 8.94, "PBE0-D3(BJ)": 9.02, "r²SCAN-D4": 9.04, "B2GP-PLYP-D3(BJ)": 9.06, "CCSD(T)": 9.03}, "agreement": "They agree on its sign, and span 0.12 eV (1% of ωB97M-V's).", "of_which_eV": {"zero-point": -0.02, "spin–orbit": -0.05}}]}], "notes": ["In ωB97M-V the lowest dissociative ionisation here is e⁻ + TaCl2 → TaCl⁺ + Cl + 2 e⁻, at 12.53 eV. It's the lowest in the other methods too.", "In ωB97M-V the lowest dissociative attachment here is e⁻ + TaCl2 → TaCl + Cl⁻, at 1.33 eV. It's the lowest in the other methods too."]}, "structures": [{"species": "TaCl2", "spin": "quartet", "⟨S²⟩_in_ωB97M-V": 3.76, "spins_relaxed": ["doublet", "quartet"], "electronic_energies_of_other_low_spins_over_this_one_eV": {"doublet": {"ωB97M-V": -0.03, "PBE0-D3(BJ)": 0.24, "r²SCAN-D4": 0.16, "B2GP-PLYP-D3(BJ)": 0.13, "note": "This is a mixture of spins (⟨S²⟩ is 1.10 in ωB97M-V), so the pure doublet's gap may differ much."}}, "in_ωB97X-D3(BJ)": {"parts": [{"part": "Ta", "count": 1, "Hirshfeld_charge_e": 0.37, "Hirshfeld_spin": 2.94}, {"part": "Cl", "count": 2, "distances_Å": {"Ta–Cl": 2.297}, "Hirshfeld_charge_e": -0.18, "Hirshfeld_spin": 0.03}], "angles_degrees": {"Cl–Ta–Cl": [180]}, "zero_point_energy_eV": 0.051, "harmonic_wavenumbers_cm⁻¹": "23 25 382 398", "atoms_Å": "Ta 0.000 0.000 0.000; Cl 2.175 -0.134 0.725; Cl -2.175 0.134 -0.726"}}, {"species": "TaCl2⁺", "spin": "triplet", "⟨S²⟩_in_ωB97M-V": 2.0, "spins_relaxed": ["singlet", "triplet", "quintet"], "electronic_energies_of_other_low_spins_over_this_one_eV": {"singlet": {"ωB97M-V": 0.14, "PBE0-D3(BJ)": 0.21, "r²SCAN-D4": 0.18, "B2GP-PLYP-D3(BJ)": 0.18, "note": "This is a mixture of spins (⟨S²⟩ is 0.92 in ωB97M-V), so the pure singlet's gap may differ much. It's probably about twice as large."}}, "starts_relaxed": {"by the learned potential": 48, "by DFT": 13}, "in_ωB97X-D3(BJ)": {"parts": [{"part": "Ta", "count": 1, "Hirshfeld_charge_e": 0.92, "Hirshfeld_spin": 1.93}, {"part": "Cl", "count": 2, "distances_Å": {"Ta–Cl": 2.198}, "Hirshfeld_charge_e": 0.04, "Hirshfeld_spin": 0.04}], "angles_degrees": {"Cl–Ta–Cl": [122]}, "zero_point_energy_eV": 0.064, "harmonic_wavenumbers_cm⁻¹": "88 468 471", "atoms_Å": "Ta 0.000 0.000 0.000; Cl 1.896 -1.091 0.219; Cl -1.736 -0.890 -1.012"}}, {"species": "TaCl2⁻", "spin": "triplet", "⟨S²⟩_in_ωB97M-V": 2.02, "spins_relaxed": ["singlet", "triplet", "quintet"], "electronic_energies_of_other_low_spins_over_this_one_eV": {"singlet": {"ωB97M-V": 0.32, "PBE0-D3(BJ)": 0.2, "r²SCAN-D4": -0.1, "B2GP-PLYP-D3(BJ)": 0.21, "note": "This is a mixture of spins (⟨S²⟩ is 1.00 in ωB97M-V), so the pure singlet's gap may differ much. It's probably about twice as large."}}, "starts_relaxed": {"by the learned potential": 48, "by DFT": 18}, "in_ωB97X-D3(BJ)": {"parts": [{"part": "Ta", "count": 1, "Hirshfeld_charge_e": -0.34, "Hirshfeld_spin": 1.98}, {"part": "Cl", "count": 2, "distances_Å": {"Ta–Cl": 2.341}, "Hirshfeld_charge_e": -0.33, "Hirshfeld_spin": 0.01}], "angles_degrees": {"Cl–Ta–Cl": [180]}, "zero_point_energy_eV": 0.049, "harmonic_wavenumbers_cm⁻¹": "60 60 334 343", "atoms_Å": "Ta 0.000 0.000 0.000; Cl 2.211 -0.132 0.759; Cl -2.210 0.130 -0.762"}}], "notes_on_the_results": {"doubts": ["The spin–orbit shift, which is only rough for a transition metal's ions, is 0.44 eV for TaCl2 → TaCl + Cl (and over 0.3 eV for 3 more thresholds).", "The methods disagree on the spin of TaCl2: the doublet is lower in ωB97M-V, by up to 0.03 eV. The relaxed TaCl2 is taken as the quartet in every method.", "The methods disagree on the spin of TaCl2⁻: the singlet is lower in r²SCAN-D4, by up to 0.10 eV. The relaxed TaCl2⁻ is taken as the triplet in every method.", "The methods disagree on the spin of TaCl: the quintet is lower in PBE0-D3(BJ) and r²SCAN-D4, by up to 0.22 eV. The relaxed TaCl is taken as the triplet in every method.", "In the reference determinant of B2GP-PLYP-D3(BJ), TaCl is a mixture of spins (⟨S²⟩ is 2.36, against 2.00 for a pure triplet), which makes B2GP-PLYP-D3(BJ) less sure."]}, "run_times": ["ωB97X-D3(BJ) relaxations of a neutral species, with its vibrations, and its single points in four functionals and with spin–orbit coupling, and its ions at that structure, its Hartree–Fock orbitals and its dipole in small fields, in PySCF, 3 runs (1 to 3 atoms): 20 to 596 s each on 4 vCPUs (AMD EPYC).", "CCSD(T) in a quadruple-zeta basis, in PySCF, 6 runs (3 atoms): 155 to 447 s each on 8 vCPUs (AMD EPYC, Intel Xeon).", "search over the ions' shapes, conformers and spins, with the learned potential OrbMol-v2 (3 atoms): 21 s on 4 vCPUs (AMD EPYC).", "ωB97X-D3(BJ) relaxations of a cation, with its vibrations, and its single points in four functionals and with spin–orbit coupling, in PySCF, 3 runs (1 to 3 atoms): 14 to 596 s each on 4 vCPUs (AMD EPYC).", "ωB97X-D3(BJ) relaxations of an anion, with its vibrations, and its single points in four functionals and with spin–orbit coupling, in PySCF, 3 runs (1 to 3 atoms): 13 to 728 s each on 4 vCPUs (AMD EPYC).", "CCSD(T) in a quadruple-zeta basis, in PySCF, 6 runs (1 to 2 atoms): 6 to 327 s each on 4 vCPUs (AMD EPYC)."]}